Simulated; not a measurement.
{"formula": "Ti8RhCu3", "space_group": "P4/mmm", "property": "plasma frequency and Fermi velocity", "method": {"name": "r²SCAN", "program": "The DFT code and BoltzTraP2 26.3.1", "known_error": "In our tests on 28 metals, its plasma frequencies missed the measured ones by 13% in the median and were mostly too high, most of all in the magnets Fe and FeSn, at 1.7 and 2.6 times the measured."}, "notes": ["BoltzTraP2 interpolated the bands from 288 irreducible k-points. The sums over the Fermi surface are at 300 K, without spin–orbit coupling. The plasma frequency is Drude's, unscreened. All electrons are taken to have one mean free path λ, which isn't calculated. Correlations that make electrons heavier are left out."], "structure": {"cell": {"a": 2.979, "c": 20.631}, "sites": [["Ti", "2g", 0, 0, 0.1668], ["Ti", "2g", 0, 0, 0.3291], ["Ti", "2h", 0.5, 0.5, 0.0787], ["Ti", "2h", 0.5, 0.5, 0.4191], ["Rh", "1a", 0, 0, 0], ["Cu", "1b", 0, 0, 0.5], ["Cu", "2h", 0.5, 0.5, 0.2475]], "relaxed_in": "r²SCAN", "starting_structure": "a calculated one, made by putting other elements into a structure from the Materials Project or the Crystallography Open Database and relaxing it with the learned potential PET-OMat"}, "values": {"plasma_frequency_eV": 3.08, "rms_fermi_velocity_1e5_m_per_s": 3.65, "resistivity_times_mean_free_path_1e-16_ohm_m2": 19.7, "lowest_plasma_frequency_eV": 1.77, "highest_plasma_frequency_eV": 3.56, "resistivity_times_mean_free_path_along_best_axis_1e-16_ohm_m2": 14.5, "resistivity_times_mean_free_path_along_worst_axis_1e-16_ohm_m2": 68.4}, "ground_state": {"method": "r²SCAN", "program": "dft", "energy_above_hull_meV_per_atom": 11, "magnetic_order": "none"}, "notes_on_the_results": {"notes": ["The plasma frequency is 3.56 eV in the ab plane and 1.77 along c, with a root mean square of 3.08. On their own k-mesh, these sums have 0.41 states per eV and atom at the Fermi level.", "The resistivity times λ is 14.5 × 10⁻¹⁶ Ω m² in the ab plane and 68.4 along c, with a harmonic mean of 19.7."]}, "run_times": {"this_property": ["r²SCAN single point with band energies (12 atoms, 242 k-points, bands at 63 k-points): 22 s on 4 vCPUs (AMD EPYC).", "r²SCAN single point with band energies, 4 runs (12 atoms, 242 k-points): from 13 s (bands at 135 k-points) to 23 s (bands at 320 k-points) on 16 vCPUs (AMD EPYC), summing to 78 s.", "BoltzTraP2, band interpolation and Boltzmann transport, 3 runs (12 atoms, 12 bands): from 5 s (63 irreducible k-points) to 5 s (288 irreducible k-points) on 4 vCPUs (AMD EPYC), summing to 15 s.", "Together these used 23 vCPU-minutes."]}}